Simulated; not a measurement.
{"formula": "Cu2ZnTiS4", "space_group": "I-42m", "property": "second-order optical susceptibility", "method": {"name": "r²SCAN perturbation theory to third order, for the electrons at low frequency with the ions held", "program": "The DFT code, with our own scripts for the figures over directions", "known_error": "In our tests on CdTe, ZnGeP₂, GaAs and ZnO, whose gaps in r²SCAN are under 1.5 eV, the largest entries were 1.2, 1.2, 1.35 and 3.2 times those measured with infrared light (ZnO's by Zu et al., arXiv:2304.14532), and a smaller entry was far rougher."}, "notes": ["The response has local fields but no excitons, and keeps r²SCAN's own gap, which is about 0.8 eV on its k-mesh, though a mesh can miss the band edges.", "d is half of χ⁽²⁾, in Voigt's notation with x, y and z along a, b and c. Symmetry, and Kleinman's at low frequency, gives the entries that aren't listed, and all change sign in the inverted crystal.", "A powder's d is Kurtz and Perry's root mean square over orientations, which ignores phase matching. The largest d is a size, without its sign.", "Copper's filled 3d levels lie too high in r²SCAN, which often makes the gap far too narrow, so the electrons' response may be several times too large.", "A direction in square brackets is a lattice vector's.", "The remaining notes are on the crystal's structure and ground state.", "r²SCAN puts Cu's and Ag's filled d levels too high, so such a compound's gap is typically 0.6 to 1.1 eV too narrow, and can close."], "structure": {"cell": {"a": 5.353, "c": 10.512}, "sites": [["Cu", "4d", 0, 0.5, 0.25], ["Zn", "2a", 0, 0, 0], ["Ti", "2b", 0, 0, 0.5], ["S", "8i", 0.2464, 0.2464, 0.3727]], "relaxed_in": "r²SCAN", "starting_structure": "a calculated one from the Alexandria database"}, "values": {"powder_d_pm_per_V": 55.6, "largest_d_with_pump_and_harmonic_polarised_alike_pm_per_V": 76.0, "light_polarised_for_that_d": "along [221]", "d_pm_per_V": {"d14": -65.8}, "refractive_indices_for_light_polarised": {"across c": 3.067, "along c": 3.306}, "miller_ratio_pm_per_V": 0.079}, "ground_state": {"method": "r²SCAN", "program": "dft", "energy_above_hull_meV_per_atom": 37, "magnetic_order": "none"}, "notes_on_the_results": {"notes": ["Miller's ratio is the powder's d over the cube of the mean linear susceptibility. The run bounds its own numerical error at 0.03 pm/V in an entry of d."]}, "run_times": {"this_property": ["r²SCAN DFPT Raman tensors and χ⁽²⁾ with their ground state (8 atoms, 5×5×5 k-mesh, 7×7×7 k-mesh for the density and further k-points of its own for the field's response): 64 s on 16 vCPUs (AMD EPYC)."]}}